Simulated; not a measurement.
{"property": "core-level binding energies and their shifts (XPS)", "surface": "α-cristobalite SiO₂(101) with 4.9 single silanols per nm²", "species": "PF5 (phosphorus pentafluoride), after a reaction on the surface. It is split into F4HOP (with OH from the slab, with no bond to the surface) and F (bonded to the surface's Si). Within the adsorbate 1 P–F bond opened. Within the slab 1 Si–O bond opened.", "structure_from": "r²SCAN+rVV10 in our DFT code relaxed it, after a search with a learned potential. That search was for the whole adsorbate and met this product on the way, so other products may lie lower, and the barrier to it wasn't calculated. In that functional it lies at -1.12 eV from the clean slab and the free adsorbate.", "series": ["Core levels of the products of the adsorption of fluorinating gases on α-cristobalite SiO₂(101) with 4.9 single silanols per nm², changing the gas", "Core levels of the products of the adsorption of compounds of P on α-cristobalite SiO₂(101) with 4.9 single silanols per nm², changing the ligands", "Core levels of the products of the adsorption of the compounds MF5 on α-cristobalite SiO₂(101) with 4.9 single silanols per nm², changing the central atom M", "Core levels of the products of the adsorption of PF5 on the metals, nitrides and oxides that meet in selective deposition, changing the surface"], "slab": "The slab was cut from the bulk crystal, with two sheets of tetrahedra. Its lowest layers are held at the bulk's places, and their cut bonds are capped with H. Its top was annealed with the learned potential PET-MAD-S 1.6, and r²SCAN+rVV10 then chose among several forms. Here its cell has 64 O, 32 Si, 16 H, P and 5 F in all, on 1.63 nm², which makes 0.61 of the added species per nm².", "definition": "A binding energy is the energy that takes one electron out of that atom's core shell, with the other electrons relaxed and the nuclei held, as in the main line of an X-ray photoelectron spectrum (XPS). It counts from the clean face's vacuum level, with the substrate's own lines held where they are on the clean face, as spectra are aligned in practice. A measured spectrum counts from the sample's Fermi level, and so lies several eV lower, so it's the distances between the lines here, the substrate's included, that compare with one. A shift is this line less the other, so that a positive one is a higher binding energy. Its initial-state part is the change in the depth of the shell's Kohn–Sham level without a hole, and its final-state part is the rest, which is negative where the hole is better screened. Satellites, multiplets and vibrations are left out.", "method": "Plane-wave PAW DFT in VASP 6.6.1, in r²SCAN, HSE06 and PBEsol, all on that one structure, with a cutoff of 450 eV, real-space projectors, Gaussian smearing of 0.05 eV, the Γ point, and the Coulomb kernel cut off across the vacuum. The PAW files are O, Si_GW, H, P_GW and F. Each energy is the difference of two self-consistent total energies, with and without the hole (ΔSCF). The hole is spherical and has no spin, and the rest of the core is frozen. The runs have no spin. The electron leaves the slab. Our own classical correction turns the thin slab, with a hole in every cell, into a thick solid with one hole. It treats the hole as a charge in a layered dielectric (after Komsa and Pasquarello, Phys. Rev. Lett. 110, 095505, 2013), whose permittivity is the slab's own answer to a field in r²SCAN. With a hole the bands' fillings are held, with few or no empty bands, so VASP's warnings of too few bands and of their order are expected. The energy is minimised until a step gains under 3 meV, or for at most 16 steps (twice, if those still gain over 30), in PBEsol from the ground state's orbitals, and then in each other functional from the last one's. That aims at the state which grows out of the ground state, though where the hole pulls an empty level down, electrons can drift into it. Charges are Bader's, from critic2, and count the hole's own. They're only a rough guide to a shift, since a hole makes its atom's basin swell, and the border between two atoms of one element moves easily. So a species' gain of Bader electrons overstates what the hole draws from the slab, most of all where its atom is bonded to the surface. A bond here is a distance within about 0.4 Å of the sum of two covalent radii.", "scale": "The calculation gives only differences, so each functional is made to match one measured line of each element, which no shift depends on: P 2p3/2 at 137.04 eV in PH3 gas (our estimate from the 136.87 eV of Perry et al., 1974, on a later calibration); F 1s at 694.31 eV in HF gas (as given by Beach, 1985); Si 2p3/2 at 107.1 eV in SiH4 gas (our estimate from the 107.3 eV that Ozaki et al., 2016 give for Si 2p, which we take for the doublet's centre); O 1s at 539.9 eV in H2O gas (as given by Ozaki et al., 2016).", "known_errors": "Our lab check was on OH, water and small molecules on oxides, half of them on TiO₂. r²SCAN missed 14 measured shifts between two lines of one element in one sample by 0.30 eV on average, or 11% of their mean size (HSE06 by 0.31 eV and PBEsol by 0.29 eV), and by 1.1 at most, and had the right sign in 14 of the 14 of 0.2 eV or more. It missed 4 distances between lines of unlike elements by 0.34 eV on average, or 0.16% (HSE06 by 0.26 eV and PBEsol by 0.53 eV), and by 0.5 at most. That met our own marks. It had no case like this one, with such a species on this sort of substrate, so these values' errors may be larger. On the molecules by which we chose the PAW files, r²SCAN's shifts differed on average from those of all-electron PySCF, whose whole core relaxes, by 0.25 eV for P (7%; 6 molecules; 0.10 eV in the final-state part alone), 0.03 eV for F (3%; 8 molecules; 0.01 eV in the final-state part alone), 0.18 eV for Si (7%; 6 molecules; 0.11 eV in the final-state part alone) and 0.03 eV for O (2%; 8 molecules; 0.05 eV in the final-state part alone). In tests on a few insulators and semiconductors, a line moved by 0.03 eV on average and 0.16 at most with the holes twice as far apart, at the same coverage (21 holes, in PBEsol); by 0.03 eV on average and 0.10 at most with a thicker slab (9 holes, in PBEsol); by 0.01 eV on average and 0.08 at most with a finer k-mesh (15 holes, in PBEsol); by 0.03 eV on average and 0.13 at most with a cutoff of 600 eV and exact projectors (9 holes, in r²SCAN). Between our thin slabs of one compound, the distance of the substrate's own lines from each other varies by up to about 0.4 eV (0.7 in SrTiO₃). No shift of a surface species from a free molecule was checked against measurements, and such a one also has the error of the face's vacuum level. The lines are for this coverage, and include the field of the species in the other cells. In three PBEsol tests outside metals, a quarter of the coverage moved a line by 0.14 to 0.37 eV, or 14 to 27% of the species' change to the vacuum level. A line also depends on its structure: bonds 0.02 Å shorter moved one molecule's Hf 4f by 0.22 eV.", "substrate": {"about": "Its own lines are of a hole on one atom near the clean slab's middle, which is only 4 Å under its outermost atoms, moved by their initial-state shifts to the mean of that element's atoms there.", "binding_energy_eV": {"Si 2p3/2": {"r²SCAN": 108.64, "HSE06": 108.69, "PBEsol": 108.4}, "O 1s": {"r²SCAN": 537.97, "HSE06": 537.95, "PBEsol": 537.94}}, "electronic_permittivity_in_the_slab's_middle_in_r²SCAN": 2.2, "change_of_the_vacuum_level_from_the_clean_face's_in_r²SCAN_eV": 0.36}, "lines": [{"line": "P 2p3/2", "atom": "P1", "which_is": "P in F4P, bonded to 4 F, and to O of the surface", "atoms_like_it_with_itself": 1, "bond_lengths_ang": {"F": [1.55, 1.55, 1.6, 1.61], "surface O": [1.57]}, "height_over_the_clean_face's_outermost_heavy_atom_ang": 2.6, "binding_energy_eV": {"r²SCAN": 142.51, "HSE06": 142.68, "PBEsol": 142.04}, "shifts": [{"from": "free PF5's P bonded to 5 F", "eV": {"r²SCAN": -1.99, "HSE06": -2.0, "PBEsol": -1.97}, "initial-state_part_in_r²SCAN_eV": -1.12, "final-state_part_in_r²SCAN_eV": -0.87}], "in_r²SCAN": {"bader_charge_without_and_with_the_hole_e": [3.86, 3.71], "species'_gain_of_bader_electrons_with_the_hole": 0.36, "correction_for_the_hole's_images_already_included_eV": 2.35}}, {"line": "F 1s", "atom": "F2", "which_is": "F, bonded to Si of the surface", "atoms_like_it_with_itself": 1, "bond_lengths_ang": {"surface Si": [1.58]}, "height_over_the_clean_face's_outermost_heavy_atom_ang": -0.4, "binding_energy_eV": {"r²SCAN": 692.46, "HSE06": 692.41, "PBEsol": 692.34}, "shifts": [{"from": "free PF5's F bonded to P (the mean of 5 such atoms, at 694.83 eV in r²SCAN, which lie from 694.15 to 695.28)", "eV": {"r²SCAN": -2.37, "HSE06": -2.41, "PBEsol": -2.41}, "initial-state_part_in_r²SCAN_eV": -1.16, "final-state_part_in_r²SCAN_eV": -1.21}], "in_r²SCAN": {"bader_charge_without_and_with_the_hole_e": [-0.84, -0.01], "species'_gain_of_bader_electrons_with_the_hole": 0.14, "correction_for_the_hole's_images_already_included_eV": 2.01}}, {"line": "F 1s", "atom": "F3", "which_is": "F in F4P, bonded to P", "atoms_like_it_with_itself": 2, "bond_lengths_ang": {"P": [1.6]}, "height_over_the_clean_face's_outermost_heavy_atom_ang": 2.8, "binding_energy_eV": {"r²SCAN": 692.61, "HSE06": 692.58, "PBEsol": 692.56}, "shifts": [{"from": "free PF5's F bonded to P (the mean of 5 such atoms, at 694.83 eV in r²SCAN, which lie from 694.15 to 695.28)", "eV": {"r²SCAN": -2.22, "HSE06": -2.24, "PBEsol": -2.19}, "initial-state_part_in_r²SCAN_eV": -1.48, "final-state_part_in_r²SCAN_eV": -0.74}], "in_r²SCAN": {"bader_charge_without_and_with_the_hole_e": [-0.8, 0.01], "species'_gain_of_bader_electrons_with_the_hole": 0.11, "correction_for_the_hole's_images_already_included_eV": 2.36}}, {"line": "F 1s", "atom": "F4", "which_is": "F in F4P, bonded to P", "atoms_like_it_with_itself": 2, "bond_lengths_ang": {"P": [1.55]}, "height_over_the_clean_face's_outermost_heavy_atom_ang": 2.5, "binding_energy_eV": {"r²SCAN": 693.67, "HSE06": 693.66, "PBEsol": 693.56}, "shifts": [{"from": "free PF5's F bonded to P (the mean of 5 such atoms, at 694.83 eV in r²SCAN, which lie from 694.15 to 695.28)", "eV": {"r²SCAN": -1.15, "HSE06": -1.16, "PBEsol": -1.19}, "initial-state_part_in_r²SCAN_eV": -0.43, "final-state_part_in_r²SCAN_eV": -0.72}], "in_r²SCAN": {"bader_charge_without_and_with_the_hole_e": [-0.78, 0.02], "species'_gain_of_bader_electrons_with_the_hole": 0.13, "range_of_the_like_atoms'_initial-state_shifts_from_this_one_eV": [0.0, 0.05], "correction_for_the_hole's_images_already_included_eV": 2.35}}, {"line": "Si 2p3/2", "atom": "Si5", "which_is": "surface Si bonded to 3 O, and to F of the species", "atoms_like_it_with_itself": 1, "bond_lengths_ang": {"O": [1.6, 1.6, 1.61], "species F": [1.58]}, "height_over_the_clean_face's_outermost_heavy_atom_ang": -1.8, "binding_energy_eV": {"r²SCAN": 109.07, "HSE06": 109.13, "PBEsol": 108.79}, "shifts": [{"from": "the substrate's own line", "eV": {"r²SCAN": 0.43, "HSE06": 0.43, "PBEsol": 0.39}, "initial-state_part_in_r²SCAN_eV": 0.22, "final-state_part_in_r²SCAN_eV": 0.21}], "in_r²SCAN": {"bader_charge_without_and_with_the_hole_e": [3.24, 3.54], "correction_for_the_hole's_images_already_included_eV": 1.93}}, {"line": "O 1s", "atom": "O6", "which_is": "surface O bonded to H, and to P of the species", "atoms_like_it_with_itself": 1, "bond_lengths_ang": {"H": [0.99], "species P": [1.57]}, "hydrogen_bonds": ["donated to O, 1.69 Å from the H", "accepted from O, 1.98 Å from the H"], "height_over_the_clean_face's_outermost_heavy_atom_ang": 1.4, "binding_energy_eV": {"r²SCAN": 539.48, "HSE06": 539.52, "PBEsol": 539.42}, "shifts": [{"from": "the substrate's own line", "eV": {"r²SCAN": 1.51, "HSE06": 1.56, "PBEsol": 1.47}, "initial-state_part_in_r²SCAN_eV": 0.9, "final-state_part_in_r²SCAN_eV": 0.61}], "in_r²SCAN": {"bader_charge_without_and_with_the_hole_e": [-1.41, -0.85], "correction_for_the_hole's_images_already_included_eV": 2.26}}], "agreement_of_the_functionals": {"shifts_whose_sign_they_agree_on": 6, "shifts_whose_sign_they_disagree_on": 0, "their_mean_span": "0.05 eV, or 3% of the shifts' mean size"}, "clean_face's_top_atoms'_binding_energies_in_r²SCAN_eV": ["O bonded to H and Si, 0.3 Å deep: 538.52", "Si bonded to 4 O, 1.4 Å deep: 108.74", "O bonded to 2 Si, 1.3 Å deep: 538.13", "Si bonded to 4 O, 1.8 Å deep: 108.64", "O bonded to 2 Si, 1.9 Å deep: 538.04", "Si bonded to 4 O, 2.3 Å deep: 108.73", "O bonded to 2 Si, 2.9 Å deep: 537.98", "Si bonded to 4 O, 2.9 Å deep: 108.63"], "structure": {"about": "In Å, with z along the outward normal. The atoms with lines are numbered, and the rest of the species and the slab's nearest atoms follow.", "cell_ang": [[12.857, 0.0, 0.0], [-2.052, 12.692, 0.0], [0.0, 0.0, 23.0]], "atoms": ["P1 0.00 0.00 0.00", "F2 -0.89 -1.00 -2.95", "F3 -1.04 1.20 0.17", "F4 -1.18 -0.99 -0.11", "Si5 -0.96 -1.58 -4.42", "O6 0.64 0.75 -1.23", "F 0.52 0.24 1.44", "F 1.02 -1.23 -0.15", "H 1.37 0.24 -1.66", "O -2.47 -1.99 -4.77", "O -0.08 -2.92 -4.47", "O -0.37 -0.45 -5.40", "H -0.54 2.11 -2.04", "O 2.64 -0.50 -2.51", "H 2.72 -1.45 -2.36", "O -1.18 2.66 -2.51", "Si -3.95 -1.33 -4.89", "Si -0.19 -4.49 -4.86", "Si 0.42 0.97 -5.44", "O 1.62 0.99 -4.35", "O -3.77 0.22 -4.48"]}, "run_times": ["the ground state of a slab in VASP, in PBEsol and then r²SCAN and then HSE06, with its answer to a field (118 atoms): 1,521 s on 16 vCPUs (AMD EPYC).", "a core hole of a slab in VASP, in PBEsol and then r²SCAN and then HSE06, 6 runs (118 atoms): 761 to 1,322 s each on 16 vCPUs (AMD EPYC, Intel Xeon)."]}